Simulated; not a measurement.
{"formula": "YbPb", "space_group": "P4/mmm", "property": "electric field gradients and quadrupole couplings", "method": {"name": "r²SCAN", "program": "dft", "known_error": "In our tests on 74 crystals, 83 quadrupole couplings of various elements lay typically 10% from the measured ones, and within 25% four times in five, though small ones can be far off."}, "notes": ["The gradients are for atoms at rest. Vzz is the tensor's principal value of largest size.", "Spin–orbit coupling is left out, which can move the gradients at and beside Yb and Pb. In our tests it moved some heavy elements' by next to nothing, and Bi's in Bi₂Se₃ by over half.", "We haven't compared a gradient at Pb with measurement, so the known error doesn't cover it.", "The remaining notes are on the crystal's structure and ground state.", "r²SCAN binds trivalent Yb too weakly, by about 0.6 eV for each Yb atom beyond its usual error, and divalent YbCl₂ by 0.4, in our tests against measurement. It also puts Yb's filled 4f levels too high, which narrows the gap of a compound of divalent Yb or closes it."], "caution": "The crystal's structure or ground state is in some doubt; see the notes after the results.", "values": {"sites": {"Yb": {"Vzz_1e21_V_per_m2": null}, "Pb": {"Vzz_1e21_V_per_m2": -46.3, "asymmetry": 0.0, "Vzz_axis": "along c"}}}, "structure": {"cell": {"a": 3.571, "c": 4.44}, "sites": [["Yb", "1a", 0, 0, 0], ["Pb", "1d", 0.5, 0.5, 0.5]], "relaxed_in": "r²SCAN", "starting_structure": "a measured one from the Crystallography Open Database"}, "ground_state": {"method": "r²SCAN", "program": "dft", "energy_above_hull_meV_per_atom": 0, "magnetic_order": "none"}, "notes_on_the_results": {"notes": ["In 10²¹ V/m², Vzz comes out as −3.91 (asymmetry 0.00) at Yb. That isn't given as a value, since the f shell may be partly filled, and this calculation can't be relied on for which of its orbitals are filled.", "By Löwdin's projections, Pb's p orbital along the axis of Vzz holds 1.08 electrons, and the two across it 0.81 each on average. These counts move charge from anions to cations, so they compare only between sites with like neighbours, and to about 0.03 electron. In our tests such counts followed large changes of a gradient, but not always those of about 10%.", "The remaining notes are on the crystal's structure and ground state.", "Learned potentials relaxed some other structures of this formula and put them higher, and DFT didn't calculate them, so one may still be lower.", "Spin–orbit coupling takes the ground state's density of states at the Fermi level from 0.65 to 1.14 per eV per atom. So large a change may come from a sharp peak, and is then unreliable."]}, "run_times": {"this_property": ["r²SCAN single point with electric field gradients, 2 runs (2 atoms): 29 s (6,656 k-points) and 65 s (17,424 k-points) on 4 vCPUs (AMD EPYC).", "r²SCAN single point (2 atoms, 3,718 k-points): 18 s on 4 vCPUs (AMD EPYC).", "Together these used 7.5 vCPU-minutes."]}}